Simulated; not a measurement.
{"formula": "TiBr4", "space_group": "Pa-3", "property": "relaxed structure and ground state", "method": {"name": "r²SCAN", "program": "dft", "in_general": "The crystal is relaxed with density functional theory in a plane-wave PAW code, using r²SCAN, a meta-GGA functional, with spin. DFT starts from a learned potential's guess (PET-MAD or PET-OMat) where that lies near the starting structure, and from the starting structure too where the guess goes far. A few collinear magnetic orders are tried wherever a moment survives, and the relaxation keeps the starting symmetry unless such an order lowers it. All this is at 0 K, for perfectly ordered crystals, without zero-point energy, spin–orbit coupling, a Hubbard U or long-range dispersion forces."}, "structure": {"cell": {"a": 11.484}, "sites": [["Ti", "8c", 0.1298, 0.1298, 0.1298], ["Br", "8c", 0.2466, 0.2466, 0.2466], ["Br", "24d", 0.01, 0.2465, 0.0158]], "relaxed_in": "r²SCAN", "starting_structure": "a measured one from the Crystallography Open Database", "before_relaxation": {"space_group": "Pa-3", "cell": {"a": 11.258}, "sites": [["Ti", "8c", 0.1311, 0.1311, 0.1311], ["Br", "8c", 0.248, 0.248, 0.248], ["Br", "24d", 0.0094, 0.2482, 0.0165]]}}, "values": {"volume_Å3_per_atom": 37.87, "density_g_per_cm3": 3.22, "formation_energy_eV_per_atom": -1.374, "cohesive_energy_eV_per_atom": 3.38, "band_gap_eV": 3.05, "least_direct_gap_eV": 3.05, "magnetic_order": "none"}, "measured": ["Measured at an unlisted temperature: a = 11.258 Å (Zhurnal Neorganicheskoi Khimii 35, 882, 1990; COD 1535632). The relaxed volume is 6.1% larger. In the measured cell, the relaxed fractional coordinates put every atom within 0.03 Å of its measured place."], "notes_on_the_results": {"notes": ["Relaxed TiBr₄: space group Pa-3, 40 atoms in the primitive cell, 37.87 Å³ per atom, 3.22 g/cm³", "Neighbours: Ti has 4 Br (1 at 2.32 and 3 at 2.33 Å) [TiBr₄ tetrahedron]. Br1 has 1 Ti at 2.32 Å. Br2 has 1 Ti at 2.33 Å.", "The strongest bonds, judged by their lengths, form separate TiBr₄ groups, and the shortest contact between those is Br–Br at 4.07 Å.", "Formation energy: −1.374 eV per atom, from ω-Ti (space group P6/mmm, lower in r²SCAN than its usual form) and solid Br₂ (space group Cmce).", "Magnetism: no moments survive from a start with parallel spins.", "Band gap (r²SCAN): 3.05 eV, direct, at Γ."]}, "run_times": {"this_calculation": ["The learned potential PET-MAD, first guess at the structure, which DFT may not use (40 atoms): 17 s on 4 vCPUs (AMD EPYC).", "r²SCAN single point (40 atoms, 2×2×2 k-mesh, spin-polarised): 38 s on 16 vCPUs (Intel Xeon).", "r²SCAN relaxation, 2 runs (40 atoms): 9 s (32 k-points, 2 steps) and 10 s (2×2×2 k-mesh, 5 steps) on 16 vCPUs (AMD EPYC).", "r²SCAN single point with band energies, 2 runs (40 atoms, 2×2×2 k-mesh): 5 s (bands at 2 k-points) and 33 s (bands at 18 k-points) on 16 vCPUs.", "Together these used 26 vCPU-minutes."]}}